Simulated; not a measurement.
{"formula": "Ti6FeAs2", "space_group": "P-62m", "property": "altermagnetism and spin splitting", "method": {"name": "r²SCAN", "program": "dft", "known_error": "Its classing of a given order agreed with a second analysis for all 137 antiferromagnets in our tests, so it is as sure as the calculated order and structure."}, "notes": ["The remaining notes are on the crystal's structure and ground state.", "r²SCAN puts the magnetic metals Cr, Fe and Co too low in energy beside many of their compounds, so one that has been made can seem unstable, most of all where that element is among its competing phases.", "r²SCAN can give a metal moments that are too large, or that the real one lacks, and can choose the wrong order."], "caution": "The crystal's structure or ground state is in some doubt; see the notes after the results.", "structure": {"cell": {"a": 6.968, "c": 3.323}, "sites": [["Ti", "3f", 0.4088, 0, 0], ["Ti", "3g", 0.752, 0, 0.5], ["Fe", "1a", 0, 0, 0], ["As", "2d", "1/3", "2/3", 0.5]], "relaxed_in": "r²SCAN", "starting_structure": "a calculated one from the Open Quantum Materials Database"}, "values": {"is_altermagnet": false, "largest_spin_moment_within_a_sphere_μB": 0.78}, "ground_state": {"method": "r²SCAN", "program": "dft", "energy_above_hull_meV_per_atom": 44, "magnetic_order": "antiferromagnetic", "kind_of_order_is_decided_in_this_method": false}, "notes_on_the_results": {"notes": ["In the calculated order, spins are parallel out to 2.85 Å, and opposed in all of the Fe–Fe pairs at 3.32 Å and in all of the Ti1–Ti1 pairs at 3.32 Å. That leaves out the Ti atoms with smaller moments. An element's sites are numbered as they come in the structure. The real crystal's pattern can be another.", "It isn't an altermagnet, since a translation takes one spin's atoms to the other's, which makes the two spins' bands the same at every k-point. None of the orders that were searched is one.", "The remaining notes are on the crystal's structure and ground state.", "The magnetic order is undecided, since the lowest states are too close to rank with confidence."]}}